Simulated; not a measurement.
{"formula": "ZnSb", "space_group": "Pbca", "property": "the elastic constants, and the bulk, shear and Young's moduli", "method": {"name": "small strains, starting from the crystal as relaxed in revPBE+D3", "program": "our DFT code", "run_in": "revPBE+D3", "as_run": ["Our DFT code strained the relaxed crystal, in revPBE+D3."], "in_general": "The cell is strained slightly along each independent direction, its atoms are relaxed, and the elastic constants are read from the stresses, in the ground state's own method and magnetic order. The moduli are Hill's means for a dense polycrystal at 0 K. They say how a perfect crystal gives at first, and nothing of when it yields or breaks. Our DFT code, VASP or ABINIT gives the forces and stresses, and our own scripts fit the constants to them. Outside our DFT code they also relax the atoms, and they correct VASP's stress for its cutoff."}, "notes": ["Our DFT code strained the relaxed crystal, in revPBE+D3."], "values": {"bulk_modulus_in_GPa": 59, "shear_modulus_in_GPa": 31, "Young's_modulus_in_GPa": 79}, "structure": {"cell": {"a": 6.129, "b": 7.642, "c": 7.993}, "sites": [["Zn", "8c", 0.045, 0.1083, 0.1286], ["Sb", "8c", 0.1444, 0.5852, 0.8899]], "relaxed_in": "revPBE+D3", "starting_structure": "a measured one from the Crystallography Open Database"}, "notes_on_the_results": {"notes": ["Elastic constants in GPa (atoms relaxed under strains of about 1%, x along a and y in the plane of a and b): C₁₁ = 98.3, C₁₂ = 36.8, C₁₃ = 37.6, C₂₂ = 110, C₂₃ = 37.2, C₃₃ = 101, C₄₄ = 17.3, C₅₅ = 43.4, C₆₆ = 34.2.", "A polycrystal, by Hill's mean: bulk modulus 59.1 GPa, shear modulus 30.7 GPa, Young's modulus 78.5 GPa, Poisson's ratio 0.28."]}, "run_times": {"this_calculation": ["Our DFT code, revPBE+D3 relaxation in a fixed cell for the elastic constants, 7 runs (16 atoms, 891 k-points): from 43 s (3 steps) to 2.9 min (6 steps) on 16 vCPUs (AMD EPYC), summing to 15 min.", "Our DFT code, revPBE+D3 single point for the elastic constants (16 atoms, 891 k-points): 16 s on 16 vCPUs (AMD EPYC).", "Together these used 4.0 vCPU-hours."]}}